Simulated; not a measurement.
{"film": "amorphous In–Ga–Zn oxide (In:Ga:Zn = 3:1:1)", "defect": "an oxygen vacancy", "method": "Plane-wave PAW DFT in VASP 6.6.1, with the potentials In_d, Ga_d_GW, Zn, O and H, at 450 eV, in a periodic amorphous cell of about 72 metal atoms, made self-consistent at the one k-point (¼, ¼, ¼). Each run begins with a rough one in PBEsol, which in a charged cell gives a BRMIX warning, as it starts from neutral atoms. Every run is a single point at a structure that r²SCAN relaxed in our DFT code, in a cell that a learned potential had quenched. A defect's structure is a minimum from a search about one site. It needn't be the lowest there, nor its charge the stable one. The cell has one defect for about 100 O, and a uniform background cancels any charge. Its O are matched to the perfect film's by the least movement, which also names any vacant site, and a distance from the defect is from the nearest of that site and its H. r²SCAN and LAK are meta-GGAs, and HSE06 is a screened hybrid. A quadrupole coupling, as NMR sees it, is C_Q = eQV_zz/h, where V_zz is the largest principal value in size of the electric field gradient at the nucleus, with the atoms at rest and no spin. η is that tensor's asymmetry, from 0 to 1, and near 1 the sign of C_Q means little. Q is 2.85783 for ²H, −25.58 for ¹⁷O, 772 for ¹¹⁵In, 107 for ⁷¹Ga and 122 for ⁶⁷Zn, in mb (Pyykkö, Mol. Phys. 116, 1328, 2018), the last good to 8%. The cores are frozen, so their polarisation is left out. The atoms described are any H, any hydroxyl's O, the nearest metal to any H on metal and, where electrons are trapped, the nearby metal or pair of metals whose spheres gain most s electrons in r²SCAN. Beside an H, those must also match the metals that hold the electrons in our DFT code. If that leaves no O or no metal, the most changed one is added, which is that within 4 Å whose 1s level the defect moves most, up or down. In, Ga and Zn count as bonded to O within 2.65, 2.35 and 2.5 Å, and to H within 2.45, 2.2 and 2.25, and H to O within 1.3.", "film's_making": "The film is modelled by 8 cubic, periodic and stoichiometric cells of 168 atoms, with no surface and no hydrogen of their own. A learned potential cooled each from a melt, at 10 K/ps from 1,900 to 700 K, at no pressure. r²SCAN relaxed the cells to zero pressure, though a cube keeps a shear stress of about 1 GPa, and aged them: it put a vacancy (neutral, and +2) or a proton at each O, or a hydride beside each metal atom, relaxed, undid that and relaxed again, and kept any form that was over 0.04 eV lower with no O–O or metal–metal bond. A wider search can still find lower ones. A sputtered or ALD film isn't made so, and its structure may differ.", "known_errors": "Against PySCF's r²SCAN with all electrons in 11 small molecules, the gradients at In, Ga and Zn were on average 10 to 12% too small with the usual potentials, and 2 to 4% with semicore ones, which free the next s and p shells. With either they were about 4% too small at O, and 3% too large at H. In four cells of amorphous InGaZnO₄, semicore potentials raised In's by 10%, Ga's by 9% and Zn's by 4%. No value here is corrected for that. In five defects' cells with the usual potentials, a cutoff of 600 eV or four k-points moved an element's in r²SCAN by under 1% on average. No larger cell was tried, and no second code has repeated a film.", "lab_check": "Against seven measured couplings of Zn, Ga and O in crystalline oxides and hydroxides, r²SCAN's median miss was 20%, which misses our bar of 15%, LAK's 20% and HSE06's 18%. r²SCAN's were 20 to 26% too small at three Ga, 43% at the one Zn, and up to 17% too large at three O. With semicore potentials, which we tried afterwards, its median miss was 18%. We found none at In or H, or in a film.", "series": "Quadrupole couplings: oxygen vacancies in amorphous In–Ga–Zn oxide (In:Ga:Zn = 3:1:1)", "cell": {"name": "cell 3, site 118", "atoms_with_no_defect": "In42 Ga14 Zn14 O98", "side_Å": 13.0, "film's_density_g/cm³": 6.27}, "charge": "+2", "metals_about_the_vacant_site_in_the_perfect_film": "In2Zn2", "atoms_within_4_Å_of_the_defect_or_described_below,_by_their_numbers_in_this_cell,_xyz_in_Å": "the vacant site: 0.00 0.00 0.00; Zn 59: 1.69 0.30 1.41; O 156: -0.47 -2.51 0.17; Zn 65: -0.71 -1.64 1.97; O 83: 0.70 2.71 -0.46; In 22: -2.85 0.14 0.01; O 114: 2.52 -1.38 0.49; O 130: -2.26 -0.92 -1.60; O 121: 0.82 -0.76 2.76; O 87: -2.00 2.02 0.94; O 138: 0.91 1.99 2.13; O 147: -2.27 -0.47 2.04; Ga 46: -1.21 -2.41 -1.51; Ga 42: -0.34 2.88 1.13; In 41: 1.93 -1.97 -1.51; O 129: 0.17 -1.80 -2.64; O 149: 1.18 1.30 -3.06; O 92: 3.25 1.25 0.69; Ga 43: 0.35 2.72 -2.30; Ga 45: 2.52 2.80 -0.04; O 80: -1.42 2.51 -2.60; O 101: 3.27 -0.45 -2.06", "about_this_form": ["The perfect film here is a lower form of the cell, to which the search for this defect led."], "nuclei": [{"nucleus": "¹⁷O of atom 121", "is": "the most changed O within 4 Å", "neighbours_(and_how_many_O_each_metal_has)": "Zn at 1.93 Å (4 O), Zn at 1.94 Å (4 O), Zn at 1.96 Å (4 O), In at 2.09 Å (5 O)", "from_the_defect_Å": 2.98, "in_the_perfect_film": "Zn at 1.92 Å (4 O), Zn at 1.97 Å (5 O), Zn at 1.98 Å (5 O), In at 2.13 Å (6 O)", "moved_from_there_Å": 0.08, "in_the_perfect_film_in_r²SCAN": {"C_Q_MHz": 2.09, "η": 0.18}, "C_Q_MHz": {"r²SCAN": 2.57, "LAK": 2.49, "HSE06": 2.64}, "η": {"r²SCAN": 0.33, "LAK": 0.3, "HSE06": 0.41}}, {"nucleus": "⁶⁷Zn of atom 59", "is": "the most changed metal within 4 Å", "neighbours": "O at 1.93, 1.96, 2.00 and 2.09 Å; nearest metal In at 2.90 Å", "from_the_defect_Å": 2.22, "in_the_perfect_film": "O at 1.96, 1.97, 1.99, 2.01 and 2.42 Å; nearest metal Zn at 2.88 Å", "moved_from_there_Å": 0.44, "in_the_perfect_film_in_r²SCAN": {"C_Q_MHz": 12.3, "η": 0.91}, "C_Q_MHz": {"r²SCAN": 51.6, "LAK": 52.6, "HSE06": 51.5}, "η": {"r²SCAN": 0.26, "LAK": 0.26, "HSE06": 0.27}}], "other_atoms_within_4_Å": {"columns": "the atom (and its neighbours), its distance from the defect in Å, C_Q in MHz in the perfect film in r²SCAN, the same here in r²SCAN, LAK and HSE06, and η here in r²SCAN", "rows": ["O 156 (InGaZn, was In2GaZn) 2.56 -4.31 5.24 4.96 5.42 0.64", "Zn 65 (4 O, was 5 O) 2.66 11.3 11.1 11.3 11.3 0.49", "O 83 (Ga3) 2.84 6.24 5.52 5.01 5.76 0.10", "In 22 (5 O) 2.86 380 179 177 190 0.43", "O 114 (In3Zn, was In4Zn) 2.92 -1.98 2.53 2.48 2.53 0.73", "O 130 (InGaZn) 2.92 4.67 5.94 5.43 6.19 0.48", "O 87 (In3Ga) 2.99 2.10 -2.54 -2.32 -2.68 0.39", "O 138 (InGaZn) 3.06 4.20 4.74 4.45 4.92 0.52", "O 147 (In2GaZn) 3.09 2.01 1.65 1.56 1.67 0.21", "Ga 46 (4 O) 3.09 11.5 7.3 7.4 7.9 0.43", "Ga 42 (4 O) 3.11 15.1 15.5 15.6 16.3 0.90", "In 41 (5 O, was 6 O) 3.14 -160 238 234 250 0.20", "O 129 (In2GaZn) 3.20 2.49 2.96 2.74 3.11 0.09", "O 149 (Ga2Zn) 3.53 5.23 4.87 4.38 5.10 0.28", "O 92 (In2GaZn) 3.55 -2.54 -2.69 -2.59 -2.80 0.10", "Ga 43 (4 O) 3.58 13.1 8.0 8.1 8.6 0.84", "Ga 45 (4 O) 3.76 23.5 23.0 23.1 23.8 0.73", "O 80 (InGaZn) 3.88 -2.60 -3.47 -3.25 -3.65 1.00", "O 101 (In3Ga, was In2Ga) 3.89 4.39 3.02 2.75 3.20 0.80"]}, "run_times": ["r²SCAN ground state, with core levels and field gradients, in VASP, 2 runs (167 to 168 atoms): 441 to 681 s each on 16 vCPUs (AMD EPYC).", "LAK ground state, with core levels and field gradients, in VASP (167 atoms): 643 s on 16 vCPUs (Intel Xeon).", "HSE06 ground state, with core levels and field gradients, in VASP (167 atoms): 2,578 s on 16 vCPUs (Intel Xeon)."]}